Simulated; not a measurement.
{"formula": "Ca4P2Te", "space_group": "I-42d", "property": "Seebeck coefficient against doping and temperature", "of": {"carriers": "holes"}, "method": {"name": "Boltzmann equation at a constant relaxation time, on r²SCAN's bands with spin–orbit coupling and without rVV10", "program": "The DFT code and BoltzTraP2 26.3.1", "known_error": "In our only tests with gaps over 1 eV in r²SCAN, on three oxides and TiCoSb, whose gaps reach 2.2 eV, it fell short of all 14 measured coefficients, typically by a third."}, "notes": ["BoltzTraP2 interpolated the bands from 122 k-points that symmetry leaves distinct, and misses further points near the edges by about 2 meV.", "Each mass is that of one parabolic band with as many holes and the same conductivity or Seebeck coefficient.", "The values without an axis are for grains of all orientations side by side.", "While one sign of carrier conducts, the coefficient depends on how the relaxation time changes with energy, and not on its length. The second set of values has scattering in proportion to the density of states, which in doped crystals missed measurements by more, nearly always falling short, and sometimes had the wrong sign.", "The highest power factor is sought among the dopings of 10¹⁷ to 10²¹ per cm³ that give the coefficient the carriers' own sign, and leave the Fermi level within 0.5 eV of the gap.", "Doping only moves the Fermi level in the static crystal's bands, which is crude at 10²¹ per cm³. Phonon drag and polarons are left out, and whether the crystal can be so doped or so heated isn't calculated.", "The remaining notes are on the crystal's structure and ground state.", "The gap in r²SCAN+rVV10 is typically 20 to 30% too narrow, by our tests."], "values": {"net_doping_per_cm3": [1e+18, 1e+19, 1e+20, 1e+21], "seebeck_coefficient_microvolt_per_K": {"300 K": [446, 255, 100, 38], "600 K": [555, 359, 181, 71], "900 K": [628, 430, 243, 99]}, "seebeck_coefficient_with_scattering_by_density_of_states_microvolt_per_K": {"300 K": [366, 184, 49, -4], "600 K": [473, 278, 104, -4], "900 K": [538, 341, 154, 11]}, "seebeck_coefficient_by_axis_microvolt_per_K": {"a": {"300 K": [453, 260, 101, 38], "600 K": [558, 362, 182, 72], "900 K": [629, 432, 244, 101]}, "c": {"300 K": [435, 246, 99, 37], "600 K": [551, 355, 180, 68], "900 K": [625, 428, 241, 97]}}, "conductivity_over_relaxation_time_1e18_per_ohm_m_s": {"300 K": [0.053, 0.52, 4.5, 27], "600 K": [0.044, 0.43, 3.9, 25], "900 K": [0.034, 0.34, 3.2, 21]}, "conductivity_over_relaxation_time_by_axis_1e18_per_ohm_m_s": {"a": {"300 K": [0.05, 0.5, 4.5, 27], "600 K": [0.043, 0.42, 3.9, 24], "900 K": [0.034, 0.34, 3.1, 21]}, "c": {"300 K": [0.059, 0.57, 4.6, 28], "600 K": [0.046, 0.45, 4.0, 25], "900 K": [0.036, 0.35, 3.3, 21]}}, "fermi_level_below_the_valence_band_top_eV": {"300 K": [-0.06, 0.0, 0.1, 0.32], "600 K": [-0.2, -0.08, 0.07, 0.3], "900 K": [-0.36, -0.18, 0.01, 0.26]}, "conductivity_mass_in_electron_masses": {"300 K": [0.53, 0.54, 0.62, 1.0], "600 K": [0.65, 0.65, 0.72, 1.1], "900 K": [0.82, 0.82, 0.88, 1.3]}, "seebeck_mass_in_electron_masses": {"300 K": [0.69, 0.71, 0.77, 1.3], "600 K": [0.81, 0.82, 0.88, 1.2], "900 K": [0.94, 0.95, 0.99, 1.2]}, "highest_power_factor_over_relaxation_time_1e10_W_per_m_K2_s": {"300 K": 4.7, "600 K": 14, "900 K": 24}, "doping_at_that_power_factor_per_cm3": {"300 K": 5e+19, "600 K": 4e+20, "900 K": 4e+20}, "seebeck_coefficient_at_that_power_factor_microvolt_per_K": {"300 K": 134, "600 K": 108, "900 K": 145}, "gap_of_these_bands_eV": 1.94}, "structure": {"cell": {"a": 8.96, "c": 8.887}, "sites": [["Ca", "16e", 0.0725, 0.1725, 0.3199], ["P", "8d", 0.3721, 0.25, 0.125], ["Te", "4a", 0, 0, 0]], "relaxed_in": "r²SCAN+rVV10", "starting_structure": "a guess, made by putting other elements into another crystal's structure, and relaxing or resizing it with learned potentials"}, "ground_state": {"method": "r²SCAN+rVV10", "program": "dft", "energy_above_hull_meV_per_atom": 0, "magnetic_order": "none"}, "notes_on_the_results": {"notes": ["The bands have a gap of 1.94 eV, against a gap of 2.02 eV without spin–orbit coupling.", "Within 0.3 eV of their top, the valence bands have maxima at Γ (one valley), at Γ (one valley, 0.02 eV lower) and at Γ (one valley, 0.20 eV lower)."]}, "run_times": {"this_property": ["r²SCAN single point, 2 runs (14 atoms): 13 s (3×3×3 k-mesh) and 30 s (5×5×5 k-mesh) on 4 vCPUs (AMD EPYC).", "r²SCAN single point with band energies, 4 runs (14 atoms, 3×3×3 k-mesh): from 19 s (bands at 15 k-points) to 33 s (bands at 37 k-points) on 4 vCPUs (AMD EPYC), summing to 95 s.", "r²SCAN+SOC single point with band energies, 3 runs (14 atoms, 3×3×3 k-mesh): from 19 s (bands at 18 k-points) to 90 s (bands at 113 k-points) on 16 vCPUs (AMD EPYC), summing to 2.4 min.", "BoltzTraP2, band interpolation and Boltzmann transport (14 atoms, 32 bands, 122 irreducible k-points): 7 s on 4 vCPUs (AMD EPYC).", "BoltzTraP2, band interpolation and search for valleys (14 atoms, 32 bands, 122 irreducible k-points): 3 s on 4 vCPUs (AMD EPYC).", "Together these used 47 vCPU-minutes."]}}